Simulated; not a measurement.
{"formula": "Tl4Mg3MnF12", "space_group": "Im-3m", "property": "a calculation that gave no result", "of": {"calculation": "magnetocrystalline anisotropy", "settings": {"functional": "r2SCAN", "self-consistent": false}}, "method": {"name": "magnetocrystalline anisotropy, for the crystal as relaxed in r²SCAN+U (U = 1.7 eV on Mn)", "program": "dft"}, "notes": ["The remaining notes are on the crystal's structure and ground state.", "In our tests on five chlorides and bromides, the gap in r²SCAN with a U was up to 1.5 eV too narrow. We have tested no fluoride, whose gap may be several eV too narrow.", "With spin–orbit coupling a gap in r²SCAN+U is usually too narrow, so it needn't be nearer the real one than the gap without.", "r²SCAN+U can choose the wrong magnetic order, or give one to a crystal that really has none."], "caution": "The crystal's structure or ground state is in some doubt; see the notes after the results.", "structure": {"cell": {"a": 8.241}, "sites": [["Tl", "8c", 0.25, 0.25, 0.25], ["Mg", "6b", 0, 0.5, 0.5], ["Mn", "2a", 0, 0, 0], ["F", "12d", 0.25, 0, 0.5], ["F", "12e", 0.2588, 0, 0]], "relaxed_in": "r²SCAN+U (U = 1.7 eV on Mn)", "starting_structure": "a calculated one from the Alexandria database"}, "ground_state": {"method": "r²SCAN+U", "program": "dft", "energy_above_hull_meV_per_atom": 2, "magnetic_order": "ferromagnetic", "kind_of_order_is_decided_in_this_method": false}, "notes_on_the_results": {"notes": ["It gave no orbital moments. Spin–orbit coupling is added to the collinear state by second variation. In r²SCAN the spin moments within atomic spheres are Mn 4.26, F2 0.03 μB. This calculation leaves out the U, so its moments and gap differ from the ground state's. The net spin moment gives μ₀M = 0.21 T. Without spin–orbit coupling, and on a rough k-mesh, the gap is about 3.2 eV. The crystal and its order are cubic, so to second order in the coupling no direction is favoured. The fourth-order constant that is left isn't calculated. Orbital moments within atomic spheres are all under 0.002 μB. The finest k-mesh has 32 points, with 156 empty bands and a smearing of 0.05 eV.", "The remaining notes are on the crystal's structure and ground state.", "The magnetic order is undecided, since the lowest states are too close to rank with confidence. The spins lie 7.1 Å or more apart and hardly couple, so they would be paramagnetic at all but the lowest temperatures.", "The gap depends on the order: in r²SCAN+U and on the same k-points, another state, with opposed spins and no net moment, has a gap that is 0.09 eV wider."]}, "run_times": {"this_calculation": ["r²SCAN single point with force-theorem magnetic anisotropy (20 atoms, 32 k-points, spin-polarised): 71 s on 4 vCPUs (Intel Xeon)."]}}